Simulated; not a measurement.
{"series": "Loss of hfac from Si(hfac)Z3 as a radical, in the gas", "what_changes": "the ligand Z, which stays", "about": "These values are gathered from the members' own records, and the series may have further members that aren't given here. A pair of members is compared in the methods that have both. The methods disagree on it if two put it in opposite orders, each by more than any stated margin, and it's otherwise too close to tell if one is within that margin. Signs are counted likewise. A percentage is null where the mean size is within the margin. Agreement between methods doesn't show that they're right.", "quantities": [{"quantity": "the reaction's enthalpy at 298 K, in kJ/mol", "methods_and_checks": ["Single points, in Gaussian bases, on PBE0-D3(BJ) structures, with shared vibrational and spin–orbit terms. CCSD(T) is in a triple-zeta basis, with MP2's correction to quadruple zeta. A member may never have been made. The check that follows covers only the members that are marked as within it. On 36 measured main-group bond enthalpies (nearly all to H, halogens or alkyls, and none of them to Ga or In), ωB97M-V is off by a mean of 10 kJ/mol (3.1%), and passes the marks that were set beforehand."], "members": [{"member": "SiH3(hfac) (Z = H)", "ωB97M-V": 408.9, "PBE0-D3(BJ)": 386.6, "r²SCAN-D4": 378.2, "ωB97M(2)": 408.6, "CCSD(T)": 404.7}, {"member": "SiMe3(hfac) (Z = Me)", "ωB97M-V": 455.8, "PBE0-D3(BJ)": 427.6, "r²SCAN-D4": 422.3, "ωB97M(2)": 452.2, "CCSD(T)": 449.1}, {"member": "SiF3(hfac) (Z = F)", "ωB97M-V": 457.1, "PBE0-D3(BJ)": 435.3, "r²SCAN-D4": 434.2, "ωB97M(2)": 450.3, "CCSD(T)": 451.1}, {"member": "SiCl3(hfac) (Z = Cl)", "ωB97M-V": 415.8, "PBE0-D3(BJ)": 386.8, "r²SCAN-D4": 379.6, "ωB97M(2)": 417.2, "CCSD(T)": 417.2}, {"member": "Si(NMe2)3(hfac) (Z = NMe2, dimethylamido)", "ωB97M-V": 477.9, "PBE0-D3(BJ)": 444.3, "r²SCAN-D4": 437.0, "ωB97M(2)": 472.3}, {"member": "Si(OMe)3(hfac) (Z = OMe, methoxo)", "ωB97M-V": 472.3, "PBE0-D3(BJ)": 441.8, "r²SCAN-D4": 435.1, "ωB97M(2)": 467.0, "CCSD(T)": 470.6}], "agreement": {"margin": 4.0, "all methods": {"on_each_member's_sign": {"agree": 6, "disagree": 0}, "on_each_pair's_order": {"agree": 10, "disagree": 0, "too_close_to_tell": 5}}, "PBE0-D3(BJ) against ωB97M-V": {"on_each_member's_sign": {"agree": 6, "disagree": 0}, "on_each_pair's_order": {"agree": 12, "disagree": 0, "too_close_to_tell": 3}, "mean_difference": -27.6, "mean_absolute_difference_as_percent_of_the_mean_size": 6.2, "mean_absolute_difference_in_changes_between_members_as_percent_of_their_mean_size": 16.4}, "r²SCAN-D4 against ωB97M-V": {"on_each_member's_sign": {"agree": 6, "disagree": 0}, "on_each_pair's_order": {"agree": 10, "disagree": 0, "too_close_to_tell": 5}, "mean_difference": -33.6, "mean_absolute_difference_as_percent_of_the_mean_size": 7.5, "mean_absolute_difference_in_changes_between_members_as_percent_of_their_mean_size": 21.8}, "ωB97M(2) against ωB97M-V": {"on_each_member's_sign": {"agree": 6, "disagree": 0}, "on_each_pair's_order": {"agree": 14, "disagree": 0, "too_close_to_tell": 1}, "mean_difference": -3.37, "mean_absolute_difference_as_percent_of_the_mean_size": 0.9, "mean_absolute_difference_in_changes_between_members_as_percent_of_their_mean_size": 11.4}, "CCSD(T) against ωB97M-V": {"on_each_member's_sign": {"agree": 5, "disagree": 0}, "on_each_pair's_order": {"agree": 9, "disagree": 0, "too_close_to_tell": 1}, "mean_difference": -3.44, "mean_absolute_difference_as_percent_of_the_mean_size": 0.9, "mean_absolute_difference_in_changes_between_members_as_percent_of_their_mean_size": 12.2}}}]}